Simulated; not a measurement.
{"material": "amorphous Fe₆₇B₂₂C₆Ta₅", "nominal_atomic_percent": {"B": 22.0, "C": 6.0, "Fe": 67.0, "Ta": 5.0}, "how_its_cells_were_made": "The learned potential PET-OMat-S 1.0 cooled 4 melts of about 100 atoms (starting temperature 2400 to 2700 K) at 67 to 73 K/ps, with its pressure corrected to DFT's, to 45% of their starting temperature, and then to 300 K in a few ps. VASP, in r²SCAN at one k-point, with collinear spin from a ferromagnetic start, then relaxed each glass's atoms and volume at 0 K. So fast a quench leaves more disorder than a real glass has, and the composition may really crystallise or unmix.", "cell": "Number 4 of 4. One cell's values scatter about the glass's.", "atoms_in_the_cell": {"B": 23, "C": 6, "Fe": 69, "Ta": 5}, "structure": {"method": "A learned potential's quench, relaxed in r²SCAN by VASP.", "cubic_cell_side_angstrom": 10.196, "positions_angstrom": {"B": [[3.67, 0.05, 10.04], [7.74, 0.12, 8.85], [0.83, 9.75, 9.1], [1.95, 1.9, 5.66], [8.42, 5.55, 1.36], [5.89, 2.02, 4.23], [2.26, 3.38, 9.23], [3.39, 6.79, 8.72], [8.64, 6.62, 5.5], [4.11, 8.85, 4.35], [1.56, 6.16, 4.11], [9.06, 4.01, 8.57], [4.66, 0.28, 7.34], [6.17, 7.93, 9.82], [0.77, 3.16, 5.73], [5.92, 8.48, 6.04], [6.74, 9.63, 2.1], [3.29, 1.16, 6.56], [8.46, 4.06, 2.25], [5.85, 4.98, 9.58], [8.07, 4.91, 5.53], [3.34, 1.75, 2.95], [0.62, 6.45, 8.04]], "C": [[5.87, 2.82, 1.21], [4.22, 4.64, 4.06], [1.0, 1.05, 1.99], [10.19, 8.5, 2.63], [1.27, 6.45, 1.03], [2.77, 8.87, 3.52]], "Fe": [[2.2, 2.95, 1.54], [9.8, 8.0, 9.17], [8.18, 3.5, 0.18], [2.13, 5.42, 9.84], [9.85, 5.61, 9.81], [3.0, 5.5, 2.27], [2.86, 0.35, 4.51], [4.06, 4.69, 8.44], [1.79, 1.07, 0.06], [7.11, 2.67, 2.7], [2.3, 4.27, 4.49], [5.15, 0.57, 2.96], [6.51, 4.71, 1.41], [9.14, 3.33, 4.15], [5.28, 2.37, 7.06], [1.25, 10.04, 6.24], [5.9, 2.91, 9.46], [1.66, 7.6, 2.59], [9.39, 0.9, 9.85], [9.38, 9.87, 7.63], [6.1, 8.38, 3.81], [4.5, 4.79, 5.99], [4.37, 1.57, 0.96], [7.03, 0.25, 6.84], [4.63, 3.3, 2.74], [7.28, 2.37, 5.68], [2.73, 10.16, 8.26], [4.5, 8.64, 8.76], [7.47, 6.26, 9.74], [8.03, 5.9, 3.53], [0.09, 5.22, 5.3], [0.33, 3.27, 10.05], [3.98, 2.47, 4.87], [9.56, 2.07, 1.87], [2.69, 10.19, 2.02], [0.32, 10.06, 3.75], [5.74, 0.47, 9.06], [8.88, 5.92, 7.49], [4.75, 6.54, 0.24], [10.02, 7.84, 6.52], [3.69, 6.66, 4.58], [9.95, 7.29, 4.06], [2.45, 6.09, 6.77], [1.81, 8.05, 5.11], [1.79, 8.09, 7.86], [7.6, 0.63, 3.86], [3.7, 2.02, 8.82], [5.26, 0.23, 5.31], [0.86, 4.46, 7.88], [6.27, 4.14, 4.5], [6.55, 6.51, 5.51], [1.26, 2.13, 3.71], [2.78, 3.4, 6.91], [7.96, 2.11, 8.27], [9.16, 3.52, 6.64], [4.2, 4.1, 0.54], [4.92, 6.82, 7.24], [7.86, 9.02, 0.27], [4.14, 7.93, 2.4], [8.04, 8.7, 5.28], [9.57, 7.23, 1.32], [0.23, 9.64, 1.14], [9.44, 1.19, 5.63], [5.17, 9.28, 0.87], [7.13, 1.13, 0.76], [5.39, 5.91, 3.06], [8.36, 8.8, 2.83], [6.78, 7.32, 1.64], [3.71, 8.78, 6.4]], "Ta": [[0.39, 4.92, 2.31], [7.36, 8.08, 7.86], [6.75, 4.55, 7.49], [2.36, 8.19, 0.17], [0.86, 1.82, 7.83]]}}, "density": {"method": "The volume that VASP's r²SCAN gave after the learned potential's quench.", "known_error": "Against 31 measured amorphous metals it was 3% high on average, and its root-mean-square error in a change was 9%.", "g_per_cm3": 7.96}}